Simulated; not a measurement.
{"property": "hyperfine couplings of a paramagnetic defect, as ESR and ENDOR would see them", "host": "wurtzite AlN", "formula": "AlN", "defect": "O on a site of N next to S on a site of N", "symbol": "O_N–S_N", "charge": 1, "spin_S": "1/2", "method": "Every coupling is calculated by DFT, and not measured, in the plane-wave PAW program VASP 6.6.1 (a patched build), with the tensors as in Szász, Hornos, Marsman and Gali (Phys. Rev. B 88, 075202). Each is under its method's name: the screened hybrid HSE06; DD-PBE0, an unscreened hybrid with a share of 1/ε∞ = 0.236 of exact exchange (with ε∞ from r²SCAN in our DFT code); the meta-GGA r²SCAN; or the GGA PBEsol. With less exact exchange a trapped carrier tends to spread further. The cell has 160 sites, on r²SCAN's lattice from our DFT code, with the Γ point alone, a cutoff of 400 eV and the PAW files Al_GW, N, O and S_GW. The starting structure and the spin came from an earlier search over sites, shapes and spins, in r²SCAN and HSE06 in our DFT code. HSE06 relaxed it at that spin, aiming at forces under 0.05 eV/Å. Each method was then made self-consistent at that one structure and spin, from HSE06's orbitals. To show the one k-point's error, which is probably smaller in the hybrids, PBEsol was also run on a 2×2×2 Monkhorst–Pack mesh. The contact term includes VASP's perturbative term for the core's polarisation at N and O, which VASP finds with a GGA's potential in every method. It leaves out the frozen core's polarisation at Al and S. The calculation is scalar-relativistic, with no spin–orbit coupling, and so has no g shift and no orbital term. It has no vibrations either. Nuclear spins, moments and abundances are from EasySpin's table, after Stone (IAEA INDC(NDS)-0658 and 0650).", "lab_check": "For nuclei other than transition-metal guests' own, the method passed its check against 73 measured couplings of 45 centres: HSE06's median error in a coupling's size was 7%, with 65 within 30%. DD-PBE0's was 7%, r²SCAN's 10% and PBEsol's 19%. HSE06's median error in 16 measured quadrupole couplings' sizes was 8%, and 58 of 71 centres had the point group of their source's model. Signs weren't checked, and many of the measured values were read from abstracts or from others' tables. Another 8 measured centres have no finished calculation.", "known_error": "In tests in HSE06 on a few centres, the largest coupling of the atom with the most spin changed by up to 7% in a cell twice as large (5 centres, in SiC, AlN, Si₃N₄ and HfO₂), by up to 3% with a higher cutoff and finer grids (9 centres), and by under 1% when relaxed further (10). In the first two of those tests, weaker couplings changed by up to 11% and 6%. All of those were at the Γ point. For five more centres in smaller cells of InGaZnO₄, In₂O₃ and ZnO, three of them at a mean-value point, the higher cutoff and finer grids changed none by over 4%. In narrower gaps the spin reaches further, and the errors are larger: for Se⁺ in Si, in PBEsol, 512 sites on a mesh changed the nearest Si's coupling by about 20%, and a weaker one by over a factor of two. Each PAW file was tested on a few small radicals or free ions, against all-electron X2C in PySCF in the same functional, with the coupling's operator by our own code. Each isotope below has VASP's error in a for the worst test with s-like spin, and for the worst with pure p or d spin, whose a comes from polarisation alone, where there was such a test. Those errors are percentages of the all-electron HSE06 value, and a positive one lies on the side away from zero. With p or d spin, much of r²SCAN's and PBEsol's difference from HSE06 in a is this error in the core's treatment, so b and the atoms' spins compare the functionals more fairly. The field gradients weren't tested in that way. Quadrupole couplings of B, Zn, Ga, Ge and In may be somewhat off. Searching 61 defects again, with three times the random moves, found a lower state at 7 of their 183 stable charges (4%).", "definitions": "Couplings are for H = S·A·I, with the state's whole spin S, and include the sign of the isotope's magnetic moment. The isotropic part a is the contact term. The axial part b is half of the dipolar principal value of largest size, so an axial tensor has a + 2b along its axis and a − b across it. At g = 2, 28.0 MHz splits a line by 1 mT. Vzz is the electric field gradient's principal value of largest size, and η is |Vxx − Vyy|/|Vzz|. In the methods other than HSE06, b and Vzz are from the principal values whose axes lie nearest to HSE06's. An atom's spin is the net spin, in electrons, of all the space that is nearer to it than to any other atom, so a vacancy's is shared among its neighbours. The parts by angular momentum are those within its PAW sphere, which misses much of a diffuse orbital and can take in some of a neighbour's. Places are in Å from the defect's middle. They and the axes are in the Cartesian frame of the primitive cell below. A small v is a vacancy.", "notes": ["In the search this charge was never the lowest, at any Fermi level in the gap, so it would be seen only out of equilibrium, as after light or irradiation.", "The quadrupole coupling of Al may be somewhat too small, through its PAW file."], "structure_in_HSE06": {"in_words": "One O lies on a 4-fold site of N, with 4 Al at 1.87 to 2.04 Å. One S lies on a 4-fold site of N, with 4 Al at 2.21 to 2.28 Å. Those two atoms are 3.04 Å apart.", "atoms_as_element_x_y_z_spin": ["O -1.52 -0.10 -0.06 0.09", "S 1.52 0.10 0.06 0.00", "Al -1.48 -1.82 0.66 0.01", "Al -1.48 0.03 -1.94 0.01", "Al -0.33 1.19 0.84 0.31", "Al -3.01 1.05 0.73 0.17", "Al 1.63 -2.00 0.76 0.00", "Al 3.39 1.09 0.76 0.00", "Al 1.62 0.06 -2.20 0.00"]}, "spin_on_all_atoms_by_element": {"HSE06": {"Al": 0.62, "N": 0.29, "O": 0.09, "S": 0.0}, "DD-PBE0": {"Al": 0.62, "N": 0.29, "O": 0.09, "S": 0.0}, "r²SCAN": {"Al": 0.61, "N": 0.29, "O": 0.09, "S": 0.0}, "PBEsol": {"Al": 0.6, "N": 0.3, "O": 0.09, "S": 0.0}, "PBEsol on the mesh": {"Al": 0.6, "N": 0.3, "O": 0.09, "S": 0.0}}, "isotopes": {"¹⁷O": {"I": "5/2", "γ/2π_MHz/T": -5.774, "Q_barn": -0.0256, "natural_abundance_percent": 0.038, "tests_on_radicals": {"with s-like spin": {"all_electron_a_in_HSE06_MHz": -275, "VASP's_error_percent": {"HSE06": 3, "r²SCAN": 15, "PBEsol": 6}}, "with pure p spin": {"all_electron_a_in_HSE06_MHz": -58.8, "VASP's_error_percent": {"HSE06": 5, "r²SCAN": 69, "PBEsol": 19}}, "VASP's_error_in_b_in_HSE06_percent": 2}}, "³³S": {"I": "3/2", "γ/2π_MHz/T": 3.272, "Q_barn": -0.0678, "natural_abundance_percent": 0.76, "tests_on_radicals": {"with s-like spin": {"all_electron_a_in_HSE06_MHz": 230, "VASP's_error_percent": {"HSE06": 1, "r²SCAN": -3, "PBEsol": 3}}, "with pure p spin": {"all_electron_a_in_HSE06_MHz": 34.3, "VASP's_error_percent": {"HSE06": -1, "r²SCAN": -18, "PBEsol": 18}}, "VASP's_error_in_b_in_HSE06_percent": 0}}, "²⁷Al": {"I": "5/2", "γ/2π_MHz/T": 11.103, "Q_barn": 0.1466, "natural_abundance_percent": 100.0, "tests_on_radicals": {"with s-like spin": {"all_electron_a_in_HSE06_MHz": 640, "VASP's_error_percent": {"HSE06": -1, "r²SCAN": -5, "PBEsol": 0}}, "with pure p spin": {"all_electron_a_in_HSE06_MHz": -118, "VASP's_error_percent": {"HSE06": 4, "r²SCAN": 11, "PBEsol": -4}}, "VASP's_error_in_b_in_HSE06_percent": 0}}, "¹⁴N": {"I": "1", "γ/2π_MHz/T": 3.078, "Q_barn": 0.02044, "natural_abundance_percent": 99.632, "tests_on_radicals": {"with s-like spin": {"all_electron_a_in_HSE06_MHz": 127, "VASP's_error_percent": {"HSE06": 2, "r²SCAN": 13, "PBEsol": 5}}, "with pure p spin": {"all_electron_a_in_HSE06_MHz": 26.2, "VASP's_error_percent": {"HSE06": 6, "r²SCAN": 67, "PBEsol": 22}}, "VASP's_error_in_b_in_HSE06_percent": 3}}}, "about_the_shells": "No symmetry was imposed on the runs. The approximate point group has those of the crystal's operations that keep the nearby atoms within 0.07 Å (0.2 Å in a flexible network, if its bonds match), and the main spins and their couplings within 15%, in HSE06 or on a mesh if one was run. Spins and tensors are averaged over it, since the supercell and its k-point often have less symmetry than the defect. Where they split like nuclei by more than that, the group found is too low. A shell is the nuclei of one element that lie about as far from the defect's middle and whose principal values match within about 5% of the largest, by symmetry or by chance. Its values are their mean, and its place, neighbours and axis are those of one of them. Only the defect's own atoms, those with the most spin and the most strongly coupled are given, and none that lies nearly as close to the defect's image in the next cell. The values are for one frozen structure, whose spin can be gathered on fewer atoms than ESR finds. A real centre that hops or tunnels between like distortions shows their average, and one on another of the host's sites may differ.", "approximate_point_group": "C1", "shells": [{"nucleus": "¹⁷O", "count": 1, "role": "the defect's own", "place_Å": "-1.52 -0.10 -0.06", "from_the_nearest_atom_with_the_most_spin_Å": 1.97, "neighbours": "4 Al at 1.87 to 2.04 Å", "spin_on_each_atom": {"HSE06": 0.094, "DD-PBE0": 0.094, "r²SCAN": 0.092, "PBEsol": 0.091, "PBEsol on the mesh": 0.094}, "spin_in_its_sphere_in_HSE06": {"s": 0.019, "p": 0.049}, "isotropic_a_MHz": {"HSE06": -184, "DD-PBE0": -184, "r²SCAN": -182, "PBEsol": -190, "PBEsol on the mesh": -190}, "core's_part_of_a_in_HSE06_MHz": 5.5, "axial_b_MHz": {"HSE06": -10.7, "DD-PBE0": -10.7, "r²SCAN": -10.6, "PBEsol": -9.39, "PBEsol on the mesh": -9.9}, "principal_values_in_HSE06_MHz": [-206, -174, -173], "axis_of_b_in_HSE06": "0.00 0.81 0.59", "quadrupole_coupling_eQVzz/h_MHz": {"HSE06": 1.15, "DD-PBE0": 1.15, "r²SCAN": 1.16, "PBEsol": 1.18, "PBEsol on the mesh": 1.03}, "η_in_HSE06": 0.73}, {"nucleus": "³³S", "count": 1, "role": "the defect's own", "place_Å": "1.52 0.10 0.06", "from_the_nearest_atom_with_the_most_spin_Å": 2.28, "neighbours": "4 Al at 2.21 to 2.28 Å", "spin_on_each_atom": {"HSE06": -0.001, "DD-PBE0": -0.001, "r²SCAN": -0.001, "PBEsol": 0.0, "PBEsol on the mesh": 0.0}, "spin_in_its_sphere_in_HSE06": {"p": -0.001}, "isotropic_a_MHz": {"HSE06": -0.8, "DD-PBE0": -0.79, "r²SCAN": -1.02, "PBEsol": 0.04, "PBEsol on the mesh": -0.63}, "axial_b_MHz": {"HSE06": 0.04, "DD-PBE0": 0.04, "r²SCAN": 0.04, "PBEsol": 0.05, "PBEsol on the mesh": 0.07}, "principal_values_in_HSE06_MHz": [-0.86, -0.83, -0.72], "quadrupole_coupling_eQVzz/h_MHz": {"HSE06": -1.25, "DD-PBE0": -1.26, "r²SCAN": -1.28, "PBEsol": -1.29, "PBEsol on the mesh": -1.44}, "η_in_HSE06": 0.26}, {"nucleus": "²⁷Al", "count": 1, "role": "the one with the most spin in HSE06", "place_Å": "-0.33 1.19 0.84", "neighbours": "2 N at 1.86 to 1.87 Å, 1 O at 1.97 Å and 1 S at 2.28 Å", "spin_on_each_atom": {"HSE06": 0.308, "DD-PBE0": 0.307, "r²SCAN": 0.307, "PBEsol": 0.273, "PBEsol on the mesh": 0.287}, "spin_in_its_sphere_in_HSE06": {"s": 0.045, "p": 0.069, "d": 0.021}, "isotropic_a_MHz": {"HSE06": 412, "DD-PBE0": 412, "r²SCAN": 406, "PBEsol": 390, "PBEsol on the mesh": 406}, "axial_b_MHz": {"HSE06": 30.3, "DD-PBE0": 30.2, "r²SCAN": 30.2, "PBEsol": 26.1, "PBEsol on the mesh": 27.7}, "principal_values_in_HSE06_MHz": [473, 382, 381], "axis_of_b_in_HSE06": "0.98 -0.17 -0.13", "quadrupole_coupling_eQVzz/h_MHz": {"HSE06": -8.81, "DD-PBE0": -8.83, "r²SCAN": -8.34, "PBEsol": -9.07, "PBEsol on the mesh": -8.58}, "η_in_HSE06": 0.97}, {"nucleus": "²⁷Al", "count": 1, "place_Å": "-3.01 1.05 0.73", "from_the_nearest_atom_with_the_most_spin_Å": 2.69, "neighbours": "3 N at 1.88 to 1.91 Å and 1 O at 2.04 Å", "spin_on_each_atom": {"HSE06": 0.171, "DD-PBE0": 0.171, "r²SCAN": 0.168, "PBEsol": 0.154, "PBEsol on the mesh": 0.162}, "spin_in_its_sphere_in_HSE06": {"s": 0.013, "p": 0.034, "d": 0.016}, "isotropic_a_MHz": {"HSE06": 116, "DD-PBE0": 116, "r²SCAN": 115, "PBEsol": 123, "PBEsol on the mesh": 123}, "axial_b_MHz": {"HSE06": 16.3, "DD-PBE0": 16.3, "r²SCAN": 16.1, "PBEsol": 14.4, "PBEsol on the mesh": 15.5}, "principal_values_in_HSE06_MHz": [148, 99.7, 99.0], "axis_of_b_in_HSE06": "0.99 0.12 0.10", "quadrupole_coupling_eQVzz/h_MHz": {"HSE06": 12.0, "DD-PBE0": 12.0, "r²SCAN": 11.7, "PBEsol": 11.4, "PBEsol on the mesh": 11.3}, "η_in_HSE06": 0.15}, {"nucleus": "²⁷Al", "count": 1, "place_Å": "-4.61 0.05 3.18", "from_the_nearest_atom_with_the_most_spin_Å": 5.01, "neighbours": "4 N at 1.87 to 1.89 Å", "spin_on_each_atom": {"HSE06": 0.011, "DD-PBE0": 0.011, "r²SCAN": 0.012, "PBEsol": 0.013, "PBEsol on the mesh": 0.011}, "spin_in_its_sphere_in_HSE06": {"s": 0.003, "p": 0.004, "d": 0.001}, "isotropic_a_MHz": {"HSE06": 31.9, "DD-PBE0": 32.2, "r²SCAN": 34.3, "PBEsol": 36.9, "PBEsol on the mesh": 29.6}, "axial_b_MHz": {"HSE06": 1.8, "DD-PBE0": 1.81, "r²SCAN": 1.86, "PBEsol": 1.67, "PBEsol on the mesh": 1.82}, "principal_values_in_HSE06_MHz": [35.5, 30.2, 30.1], "axis_of_b_in_HSE06": "0.75 0.66 -0.06", "quadrupole_coupling_eQVzz/h_MHz": {"HSE06": 1.58, "DD-PBE0": 1.58, "r²SCAN": 1.55, "PBEsol": 1.47, "PBEsol on the mesh": 1.5}, "η_in_HSE06": 0.87}, {"nucleus": "¹⁴N", "count": 1, "place_Å": "-3.09 2.80 0.04", "from_the_nearest_atom_with_the_most_spin_Å": 3.29, "neighbours": "4 Al at 1.86 to 1.89 Å", "spin_on_each_atom": {"HSE06": 0.065, "DD-PBE0": 0.065, "r²SCAN": 0.066, "PBEsol": 0.061, "PBEsol on the mesh": 0.065}, "spin_in_its_sphere_in_HSE06": {"s": 0.01, "p": 0.033}, "isotropic_a_MHz": {"HSE06": 29.5, "DD-PBE0": 29.5, "r²SCAN": 31.7, "PBEsol": 28.9, "PBEsol on the mesh": 25.8}, "core's_part_of_a_in_HSE06_MHz": -2.05, "axial_b_MHz": {"HSE06": 2.68, "DD-PBE0": 2.68, "r²SCAN": 2.79, "PBEsol": 2.41, "PBEsol on the mesh": 2.69}, "principal_values_in_HSE06_MHz": [34.8, 26.9, 26.7], "axis_of_b_in_HSE06": "0.72 -0.59 0.36", "quadrupole_coupling_eQVzz/h_MHz": {"HSE06": -0.21, "DD-PBE0": -0.21, "r²SCAN": -0.21, "PBEsol": -0.17, "PBEsol on the mesh": -0.17}, "η_in_HSE06": 0.57}, {"nucleus": "¹⁴N", "count": 1, "place_Å": "0.07 2.83 0.04", "from_the_nearest_atom_with_the_most_spin_Å": 1.86, "neighbours": "4 Al at 1.86 to 1.90 Å", "spin_on_each_atom": {"HSE06": 0.054, "DD-PBE0": 0.054, "r²SCAN": 0.055, "PBEsol": 0.051, "PBEsol on the mesh": 0.055}, "spin_in_its_sphere_in_HSE06": {"s": 0.009, "p": 0.029}, "isotropic_a_MHz": {"HSE06": 27.8, "DD-PBE0": 27.8, "r²SCAN": 29.4, "PBEsol": 27.2, "PBEsol on the mesh": 25.0}, "core's_part_of_a_in_HSE06_MHz": -1.81, "axial_b_MHz": {"HSE06": 2.45, "DD-PBE0": 2.45, "r²SCAN": 2.49, "PBEsol": 2.18, "PBEsol on the mesh": 2.45}, "principal_values_in_HSE06_MHz": [32.6, 25.4, 25.2], "axis_of_b_in_HSE06": "0.71 0.60 -0.37", "quadrupole_coupling_eQVzz/h_MHz": {"HSE06": -0.43, "DD-PBE0": -0.43, "r²SCAN": -0.44, "PBEsol": -0.45, "PBEsol on the mesh": -0.4}, "η_in_HSE06": 0.13}, {"nucleus": "²⁷Al", "count": 1, "place_Å": "1.63 0.06 3.16", "from_the_nearest_atom_with_the_most_spin_Å": 3.25, "neighbours": "4 N at 1.88 to 1.91 Å", "spin_on_each_atom": {"HSE06": 0.01, "DD-PBE0": 0.01, "r²SCAN": 0.01, "PBEsol": 0.011, "PBEsol on the mesh": 0.01}, "spin_in_its_sphere_in_HSE06": {"s": 0.003, "p": 0.003, "d": 0.001}, "isotropic_a_MHz": {"PBEsol": 34.4, "PBEsol on the mesh": 26.3}, "axial_b_MHz": {"HSE06": 1.5, "DD-PBE0": 1.51, "r²SCAN": 1.54, "PBEsol": 1.37, "PBEsol on the mesh": 1.52}, "principal_values_in_HSE06_MHz": [31.8, 27.4, 27.3], "axis_of_b_in_HSE06": "0.75 -0.66 0.07", "quadrupole_coupling_eQVzz/h_MHz": {"HSE06": -1.56, "DD-PBE0": -1.56, "r²SCAN": -1.51, "PBEsol": -1.37, "PBEsol on the mesh": -1.45}, "η_in_HSE06": 0.54}], "agreement_between_methods": {"about": "Each is against HSE06. The overlap is 1 − Σ|s − s′|/Σ(|s| + |s′|) over all atoms, and is 1 where their spins are the same. The counts and the mean are over the shells above that have a principal value of 5 MHz or more in HSE06, and the mean is of the changes' sizes, in the principal value whose axis lies nearest to that of HSE06's largest. DD-PBE0 has nearly HSE06's share of exact exchange in this host, so their agreement is little test.", "DD-PBE0": {"overlap_of_the_atoms'_spins": 1.0, "shells_with_the_same_sign_of_a": "7 of 7", "same_strongest_shell": true, "mean_change_in_the_largest_principal_value_percent": 0}, "r²SCAN": {"overlap_of_the_atoms'_spins": 0.99, "shells_with_the_same_sign_of_a": "7 of 7", "same_strongest_shell": true, "mean_change_in_the_largest_principal_value_percent": 4}, "PBEsol": {"overlap_of_the_atoms'_spins": 0.93, "shells_with_the_same_sign_of_a": "7 of 7", "same_strongest_shell": true, "mean_change_in_the_largest_principal_value_percent": 7}}, "host_crystal": {"space_group": "P6_3mc", "primitive_cell_Å": ["3.1071 0.0000 0.0000", "-1.5536 2.6908 0.0000", "0.0000 0.0000 4.9789"], "supercell_matrix": [[-4, 0, 0], [1, -2, 2], [2, 5, 0]], "nearest_image_Å": 12.4}, "run_times": ["a rough start in PBEsol or PBEsol+U, an HSE06 relaxation, and the couplings in HSE06 and then in the three other methods, and in PBEsol on a mesh, in VASP (160 atoms): 3,335 s on 16 vCPUs (AMD EPYC)."]}